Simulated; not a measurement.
{"formula": "Cu2ZnGeTe4", "space_group": "I-4", "property": "point defect", "of": {"defect": "Cu on Zn's site"}, "method": {"name": "HSE06 supercell at one k-point, with the atoms held where r²SCAN+rVV10 left them after a search in PBEsol, and corrected for its size", "program": "VASP 6.6.1, with our DFT code for the band gap and the permittivities, our DFT code for the step to the valence-band top, and pydefect 0.10.1 for the correction", "known_error": "This sort of defect wasn't checked systematically, but donors' levels deeper than 0.1 eV were 0.3 eV from measured ones on average, and anion vacancies' 0.5 eV; those tests had no host whose gap r²SCAN closes. Any check of this hybrid's levels against measurement, here or in the notes, used r²SCAN's step from the supercell's highest filled level to the valence-band top. None was repeated with the hybrid's own step, which is used here. That step is calculated in our DFT code, and is taken to be the same in VASP."}, "notes": ["Where Cu has a partly filled d or f shell, its levels are less sure, since its structures and spins are r²SCAN's, and a hybrid too can misplace such a shell.", "Only the nearest neighbours are listed, so longer bonds may be left out.", "The remaining notes are on the crystal's structure and ground state.", "r²SCAN+rVV10 puts Cu's and Ag's filled d levels too high, so such a compound's gap is typically 0.6 to 1.1 eV too narrow, and can close."], "caution": "Some of these results are doubtful; see the notes after them.", "values": {"host_band_gap_eV": 0.55, "stable_charges": [0, -1], "transition_levels": [{"charges": "0/-1", "above_valence_band_eV": null, "below_conduction_band_eV": null}]}, "structure": {"cell": {"a": 5.991, "c": 11.923}, "sites": [["Cu", "2a", 0, 0, 0], ["Cu", "2c", 0, 0.5, 0.25], ["Zn", "2b", 0, 0, 0.5], ["Ge", "2d", 0, 0.5, 0.75], ["Te", "8g", 0.239, 0.2491, 0.1236]], "relaxed_in": "r²SCAN+rVV10", "starting_structure": "a calculated one from the Materials Project"}, "ground_state": {"method": "r²SCAN+rVV10", "program": "our DFT code", "energy_above_hull_meV_per_atom": 11, "magnetic_order": "none"}, "notes_on_the_results": {"notes": ["Charges from +1 to −3 were calculated, in a supercell of 48 atoms whose images lie 11.2 Å apart. There, at one mean-value k-point, away from Γ, VASP relaxed 13 defect structures with PBEsol, and then, with r²SCAN+rVV10, the best at each charge that the defect held. A relaxation stops, often at its first step in the second functional, once it is predicted to gain under 4 meV more in the first or 8 meV in the second, and that gain is counted. One that runs out of steps may have up to 50 meV left. The size correction (after Kumagai and Oba) uses a static permittivity of 14.5 to 14.8 by axis, from our DFT code's perturbation theory with r²SCAN. That functional gives this crystal a direct gap of only 0.22 eV, so the permittivity is a rough one, from a coarse k-mesh that avoids the points of high symmetry.", "VASP then ran HSE06 on two of the defect's structures and on the perfect cell, with the atoms held. Those are the states that were stable in r²SCAN or might become so, and the hybrid hasn't tested any other charge. The valence-band top is the perfect cell's highest level, moved by HSE06's own step from its k-point to the true top, and the gap of 0.5 eV is HSE06's by our DFT code. Spin–orbit coupling is left out, and may narrow that gap by up to a few tenths of an eV. The step from the perfect cell's highest filled level to the valence-band top is 0.21 eV, by two HSE06 runs in our DFT code on r²SCAN+rVV10's structures: the perfect supercell at its one k-point, and the crystal's own cell on a k-mesh. Having only one k-point shifts that level, usually downwards through the exact exchange, and counting the step from it cancels that error.", "A carrier is widely spread in the hybrid. In so small a cell its exchange with itself and the size correction then make its level too deep, so that isn't settled. In our tests such acceptors came out 0.15 to 0.35 eV deeper than measured.", "As the Fermi level rises through the gap, the defect's charge goes from 0 to −1. (0/−1) isn't settled, and came out 0.10 eV above the valence-band top and 0.45 eV below the conduction-band bottom. No positive state was found to be stable in the gap.", "Counting from the valence-band top, the study from r²SCAN+rVV10's energies, in the same gap, has (0/−1) shallow, about 0.021 eV from the valence-band top by a hydrogen-like model.", "At a charge of −1, it has 4 Te at 2.53 Å, where Zn had 4 Te at 2.62 Å. At a charge of 0, with one unpaired electron and 38% of the atoms' spin on five Te and three Cu, it has 4 Te at 2.53 Å, where Zn had 4 Te at 2.62 Å.", "At a charge of 0 a carrier has a wide orbital, which in so small a cell gains up to 0.10 eV too much by exchange with itself, so it may be bound that much less."]}, "run_times": {"this_property": ["Our DFT code, r²SCAN single point, 2 runs (8 atoms): 10 s (4×4×4 k-mesh) and 24 s (432 k-points) on 4 vCPUs (AMD EPYC).", "Our DFT code, r²SCAN single point with band energies (8 atoms, 200 k-points, bands at 162 k-points): 18 s on 16 vCPUs (AMD EPYC).", "Our DFT code, r²SCAN single point with band energies, 3 runs (8 atoms): from 11 s (5×5×5 k-mesh, bands at 4 k-points) to 15 s (200 k-points, bands at 3 k-points) on 4 vCPUs (AMD EPYC), summing to 41 s.", "Our DFT code, HSE06 single point with band energies, 2 runs (8 atoms, 75 k-points, bands at 3 k-points): 68 to 72 s each on 16 vCPUs (AMD EPYC).", "Our DFT code, HSE06 single point (8 atoms, 75 k-points): 43 s on 16 vCPUs (AMD EPYC).", "Our DFT code, r²SCAN DFPT permittivity and Born charges with their ground state (8 atoms, 4×4×4 k-mesh): 3.2 min on 16 vCPUs (AMD EPYC).", "Our DFT code, r²SCAN DFPT Γ-point phonons with their ground state (8 atoms, 4×4×4 k-mesh): 11 min on 16 vCPUs (AMD EPYC).", "pydefect, finite-size charge corrections, 13 runs: 2 to 3 s each on 4 vCPUs (AMD EPYC), summing to 32 s.", "Our DFT code, HSE06 single point of the perfect supercell for the step to the valence-band top (48 atoms, 1 k-point): 14 s on 16 vCPUs (Intel Xeon).", "Our DFT code, HSE06 single point with band edges for the step to the valence-band top (8 atoms, 125 k-points): 24 s on 16 vCPUs (Intel Xeon).", "Its runs, timed or not, include those on the perfect crystal, and the semilocal search for the defect's structures."]}}